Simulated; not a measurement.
{"film": "amorphous Ga₂O₃", "defect": "two H in an oxygen vacancy", "method": "Plane-wave PAW DFT in VASP 6.6.1, with the potentials In_d, Ga_d_GW, Zn, O and H, at 450 eV, in a periodic amorphous cell of about 72 metal atoms, made self-consistent at the one k-point (¼, ¼, ¼). Each run begins with a rough one in PBEsol, which in a charged cell gives a BRMIX warning, as it starts from neutral atoms. Every run is a single point at a structure that r²SCAN relaxed in our DFT code, in a cell that a learned potential had quenched. A defect's structure is a minimum from a search about one site. It needn't be the lowest there, nor its charge the stable one. The cell has one defect for about 100 O, and a uniform background cancels any charge. Its O are matched to the perfect film's by the least movement, which also names any vacant site, and a distance from the defect is from the nearest of that site and its H. r²SCAN and LAK are meta-GGAs, and HSE06 is a screened hybrid. A quadrupole coupling, as NMR sees it, is C_Q = eQV_zz/h, where V_zz is the largest principal value in size of the electric field gradient at the nucleus, with the atoms at rest and no spin. η is that tensor's asymmetry, from 0 to 1, and near 1 the sign of C_Q means little. Q is 2.85783 for ²H, −25.58 for ¹⁷O, 772 for ¹¹⁵In, 107 for ⁷¹Ga and 122 for ⁶⁷Zn, in mb (Pyykkö, Mol. Phys. 116, 1328, 2018), the last good to 8%. The cores are frozen, so their polarisation is left out. The atoms described are any H, any hydroxyl's O, the nearest metal to any H on metal and, where electrons are trapped, the nearby metal or pair of metals whose spheres gain most s electrons in r²SCAN. Beside an H, those must also match the metals that hold the electrons in our DFT code. If that leaves no O or no metal, the most changed one is added, which is that within 4 Å whose 1s level the defect moves most, up or down. In, Ga and Zn count as bonded to O within 2.65, 2.35 and 2.5 Å, and to H within 2.45, 2.2 and 2.25, and H to O within 1.3.", "film's_making": "The film is modelled by 8 cubic, periodic and stoichiometric cells of 180 atoms, with no surface and no hydrogen of their own. A learned potential cooled each from a melt, at 10 K/ps from 1,900 to 700 K, at no pressure. r²SCAN relaxed the cells to zero pressure, though a cube keeps a shear stress of about 1 GPa, and aged them: it put a vacancy (neutral, and +2) or a proton at each O, or a hydride beside each metal atom, relaxed, undid that and relaxed again, and kept any form that was over 0.04 eV lower with no O–O or metal–metal bond. A wider search can still find lower ones. A sputtered or ALD film isn't made so, and its structure may differ.", "known_errors": "Against PySCF's r²SCAN with all electrons in 11 small molecules, the gradients at In, Ga and Zn were on average 10 to 12% too small with the usual potentials, and 2 to 4% with semicore ones, which free the next s and p shells. With either they were about 4% too small at O, and 3% too large at H. In four cells of amorphous InGaZnO₄, semicore potentials raised In's by 10%, Ga's by 9% and Zn's by 4%. No value here is corrected for that. In five defects' cells with the usual potentials, a cutoff of 600 eV or four k-points moved an element's in r²SCAN by under 1% on average. No larger cell was tried, and no second code has repeated a film.", "lab_check": "Against seven measured couplings of Zn, Ga and O in crystalline oxides and hydroxides, r²SCAN's median miss was 20%, which misses our bar of 15%, LAK's 20% and HSE06's 18%. r²SCAN's were 20 to 26% too small at three Ga, 43% at the one Zn, and up to 17% too large at three O. With semicore potentials, which we tried afterwards, its median miss was 18%. We found none at In or H, or in a film.", "series": "Quadrupole couplings: pairs of H in oxygen vacancies in amorphous Ga₂O₃", "cell": {"name": "cell 1, site 108", "atoms_with_no_defect": "Ga72 O108", "side_Å": 12.95, "film's_density_g/cm³": 5.26}, "charge": "+2", "hydrogen_is": "one H on metal and a hydroxyl", "metals_about_the_vacant_site_in_the_perfect_film": "Ga3", "atoms_within_4_Å_of_the_defect_or_described_below,_by_their_numbers_in_this_cell,_xyz_in_Å": "the vacant site: 0.14 0.11 -0.17; H 179: 0.00 0.00 0.00; H 180: 3.25 -0.18 -1.44; O 91: 2.35 -0.17 -1.84; Ga 55: 0.32 -0.71 1.45; Ga 56: -1.31 0.31 -1.17; O 99: 4.95 0.00 -0.88; Ga 28: 1.62 1.53 -1.83; O 98: -0.06 1.04 -2.39; O 148: 1.95 0.70 1.42; O 160: -1.64 -1.22 1.62; O 73: -2.45 0.98 0.20; O 84: 4.33 0.91 -3.63; Ga 34: 1.88 -2.03 -2.83; Ga 9: 5.73 0.14 -2.59; O 161: -1.64 -1.51 -1.64; Ga 52: 5.09 -1.46 0.39; O 108: 1.13 2.81 -0.60; O 170: 3.79 -2.78 -0.15; O 93: 1.02 -2.58 -1.24; O 89: 1.09 -2.42 1.50; O 168: 3.96 2.75 -0.97; Ga 33: 1.57 2.52 1.16; O 141: 3.53 -2.93 -2.86; O 149: 0.02 -0.03 3.16; Ga 1: -2.56 0.33 1.99; Ga 4: 5.56 1.73 -0.13; Ga 3: 4.31 2.66 -2.81; O 137: 2.21 -1.25 -4.51; Ga 51: 3.15 0.21 -4.84; Ga 21: -0.76 -3.14 -1.36; O 147: 2.31 2.89 -2.99; O 111: 3.96 -1.25 1.92; Ga 62: 2.07 -3.23 0.12; Ga 15: 4.80 -3.52 -1.55; O 78: 6.11 2.04 -2.13; O 76: 6.15 -2.46 -0.90; O 106: -2.61 0.82 -2.61; Ga 66: 3.60 0.48 2.29; O 120: 5.16 1.23 1.65", "nuclei": [{"nucleus": "²H of atom 179", "is": "an H on metal", "neighbours_(and_how_many_O_each_metal_has)": "Ga at 1.64 Å (4 O), Ga at 1.79 Å (4 O); nearest O at 2.51 and 2.60 Å", "C_Q_MHz": {"r²SCAN": 0.086, "LAK": 0.089, "HSE06": 0.089}, "η": {"r²SCAN": 0.16, "LAK": 0.17, "HSE06": 0.16}}, {"nucleus": "²H of atom 180", "is": "a hydroxyl's H", "neighbours_(and_how_many_O_each_metal_has)": "nearest O at 0.985 and 1.79 Å; its O has Ga at 1.85 Å (4 O), Ga at 2.16 Å (5 O)", "C_Q_MHz": {"r²SCAN": 0.229, "LAK": 0.228, "HSE06": 0.23}, "η": {"r²SCAN": 0.11, "LAK": 0.11, "HSE06": 0.11}}, {"nucleus": "¹⁷O of atom 91", "is": "a hydroxyl's O", "neighbours_(and_how_many_O_each_metal_has)": "Ga at 1.85 Å (4 O), Ga at 2.16 Å (5 O); H at 0.985 Å", "from_the_defect_Å": 0.99, "in_the_perfect_film": "Ga at 1.83 Å (4 O), Ga at 1.90 Å (4 O), Ga at 1.96 Å (5 O)", "moved_from_there_Å": 0.59, "in_the_perfect_film_in_r²SCAN": {"C_Q_MHz": 5.74, "η": 0.83}, "C_Q_MHz": {"r²SCAN": 7.91, "LAK": 7.72, "HSE06": 8.02}, "η": {"r²SCAN": 0.3, "LAK": 0.35, "HSE06": 0.31}}, {"nucleus": "⁷¹Ga of atom 55", "is": "the nearest metal to an H on metal", "neighbours": "O at 1.86, 1.88, 2.04 and 2.16 Å; H at 1.64 Å; nearest metal Ga at 3.08 Å", "from_the_defect_Å": 1.64, "in_the_perfect_film": "O at 1.81, 1.86, 1.88, 2.03 and 2.25 Å; nearest metal Ga at 3.07 Å", "moved_from_there_Å": 0.04, "in_the_perfect_film_in_r²SCAN": {"C_Q_MHz": 21.5, "η": 0.89}, "C_Q_MHz": {"r²SCAN": 14.5, "LAK": 14.9, "HSE06": 15.0}, "η": {"r²SCAN": 0.84, "LAK": 0.8, "HSE06": 0.81}}], "other_atoms_within_4_Å": {"columns": "the atom (and its neighbours), its distance from the defect in Å, C_Q in MHz in the perfect film in r²SCAN, the same here in r²SCAN, LAK and HSE06, and η here in r²SCAN", "rows": ["Ga 56 (4 O and 1 H, was 5 O) 1.78 11.8 -11.8 -11.7 -12.3 0.08", "O 99 (Ga3) 1.80 5.38 3.92 3.73 4.06 0.95", "Ga 28 (4 O) 2.39 -25.5 -19.5 -19.4 -20.5 0.70", "O 98 (Ga3) 2.41 5.29 5.53 5.07 5.78 0.34", "O 148 (Ga3) 2.48 5.01 5.77 5.41 5.97 0.23", "O 160 (Ga3) 2.61 6.55 6.67 6.27 6.83 0.24", "O 73 (Ga3) 2.65 5.14 5.80 5.39 5.95 0.50", "O 84 (Ga3) 2.67 5.48 6.26 5.90 6.42 0.50", "Ga 34 (5 O) 2.69 9.3 23.6 23.9 24.4 0.79", "Ga 9 (4 O) 2.75 30.0 -32.4 -32.4 -34.1 0.74", "O 161 (Ga3) 2.77 6.11 6.46 6.06 6.67 0.49", "Ga 52 (5 O) 2.89 12.4 17.8 17.9 18.1 0.27", "O 108 (Ga3) 2.90 6.82 6.02 5.71 6.13 0.42", "O 170 (Ga3) 2.95 5.00 4.93 4.55 5.15 0.68", "O 93 (Ga3) 3.02 6.04 5.89 5.50 6.07 0.24", "O 89 (Ga3) 3.04 6.12 6.17 5.86 6.35 0.55", "O 168 (Ga3) 3.05 5.21 4.26 4.11 4.32 0.61", "Ga 33 (4 O) 3.10 -12.9 -13.3 -13.3 -13.7 0.39", "O 141 (Ga3) 3.11 5.33 5.24 4.83 5.49 0.53", "O 149 (Ga3) 3.16 6.84 6.83 6.49 6.97 0.16", "Ga 1 (4 O) 3.26 19.2 22.3 22.3 23.0 0.73", "Ga 4 (6 O) 3.27 7.4 7.3 7.3 7.5 0.39", "Ga 3 (5 O) 3.33 -15.3 -20.1 -20.4 -20.9 0.34", "O 137 (Ga3) 3.41 3.08 5.16 4.81 5.32 0.47", "Ga 51 (4 O) 3.42 20.4 -21.7 -21.8 -22.6 0.82", "Ga 21 (4 O) 3.51 14.5 15.9 15.8 16.2 0.66", "O 147 (Ga4, was Ga3) 3.56 3.58 2.40 2.34 2.44 0.92", "O 111 (Ga3) 3.60 6.09 6.01 5.62 6.20 0.24", "Ga 62 (4 O) 3.62 -13.5 -13.5 -13.4 -13.9 0.77", "Ga 15 (5 O) 3.68 -17.9 -17.1 -17.3 -17.8 0.66", "O 78 (Ga4) 3.69 -4.39 -4.17 -4.01 -4.25 0.56", "O 76 (Ga3) 3.73 -4.71 -4.76 -4.53 -4.91 0.84", "O 106 (Ga4) 3.74 -3.56 2.79 2.70 2.86 0.94", "Ga 66 (4 O) 3.80 22.4 22.4 22.4 23.0 0.23", "O 120 (Ga3) 3.89 4.04 4.32 4.14 4.42 0.47"]}, "run_times": ["r²SCAN ground state, with core levels and field gradients, in VASP, 2 runs (180 to 181 atoms): 492 to 563 s each on 16 vCPUs (AMD EPYC, Intel Xeon).", "LAK ground state, with core levels and field gradients, in VASP (181 atoms): 719 s on 16 vCPUs (AMD EPYC).", "HSE06 ground state, with core levels and field gradients, in VASP (181 atoms): 3,527 s on 16 vCPUs (AMD EPYC)."]}